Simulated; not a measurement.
{"formula": "LaMnFeGe2", "space_group": "I-4m2", "property": "orbital make-up of the electronic states", "method": {"name": "r²SCAN, with Löwdin's projections of the states", "program": "our DFT code", "known_error": "In our tests on 61 crystals, our DFT code and VASP agreed within 0.05 eV on a centre and 1 point on a share nine times in ten, but another choice of orbitals often changes a share by 10 to 60% of itself, and typically moves a centre by 0.1 eV, or by 0.3 for an early metal's d and 0.7 for a metal's p."}, "notes": ["Our DFT code projects the states on free atoms' orbitals, made orthogonal by Löwdin's method, and our own script averages over energy, so counts and shares are approximate.", "A shell's centre is the mean energy of the middle 80% of its filled states, over all its element's atoms, and its marks are the means around their 10% and 90% points. Its count includes its share of the bonds, so a formally empty shell has one too.", "Energies are from the Fermi level, and states are counted down to −12 eV, or −17 for La 5d, Ge 4s and Ge 4p. A shell may have gaps between its marks, so its centre is a mean and needn't be a level. Weight in a distant band can pull a mark far out, and the centre too.", "Densities of states are of both spins, and are converged to about 5%, except beside narrow peaks and in dips. Those at the Fermi level are averaged over about 0.1 eV, so beside a steep edge they take in its tail.", "The rest of the states lies in shells that aren't named, such as most elements' outer s, or in no orbital, as between the atoms. Most metals' empty p shells aren't projected on, so their neighbours' counts and shares take in part of that weight.", "The d shell of La is wide enough to take in part of the neighbours' states, so its weight in the filled states and at the Fermi level can be too high.", "The f shell of La is empty in the free atom, so its count is mixed in from other states, and its weight in the filled states and at the Fermi level depends much on the projection.", "The remaining notes are on the crystal's structure and ground state.", "r²SCAN puts the magnetic metals Cr, Fe and Co too low in energy beside many of their compounds, so one that has been made can seem unstable, most of all where that element is among its competing phases.", "r²SCAN can give a metal moments that are too large, or that the real one lacks, and can choose the wrong order."], "caution": "The crystal's structure or ground state is in some doubt; see the notes after the results.", "structure": {"cell": {"a": 4.169, "c": 10.887}, "sites": [["La", "2a", 0, 0, 0], ["Mn", "2c", 0, 0.5, 0.25], ["Fe", "2d", 0, 0.5, 0.75], ["Ge", "4e", 0, 0, 0.3784]], "relaxed_in": "r²SCAN", "starting_structure": "a calculated one from the Materials Project"}, "values": {"filled_shells": {"La 5d": {"electrons_per_atom": 2.3, "centre_eV": -2.6, "lower_mark_eV": -8.1, "upper_mark_eV": -0.5}, "La 4f": {"electrons_per_atom": 0.2, "centre_eV": -1.82, "lower_mark_eV": -5.3, "upper_mark_eV": -0.3}, "Mn 3d": {"electrons_per_atom": 5.6, "centre_eV": -2.93, "lower_mark_eV": -4.3, "upper_mark_eV": -1.0}, "Fe 3d": {"electrons_per_atom": 6.7, "centre_eV": -2.71, "lower_mark_eV": -4.2, "upper_mark_eV": -0.6}, "Ge 4s": {"electrons_per_atom": 1.4, "centre_eV": -9.02, "lower_mark_eV": -10.2, "upper_mark_eV": -5.2}, "Ge 4p": {"electrons_per_atom": 3.2, "centre_eV": -2.97, "lower_mark_eV": -5.6, "upper_mark_eV": -1.0}}, "states_at_the_fermi_level_per_eV_per_atom": 0.2, "mean_states_per_eV_per_atom_in_ranges_from_the_fermi_level": {"−1.5 to 0 eV": 0.63, "−0.3 to 0 eV": 0.32, "0 to 0.3 eV": 0.3, "0 to 1.5 eV": 0.7}, "shares_at_the_fermi_level_percent": {"Fe 3d": 31, "La 5d": 22, "Mn 3d": 18, "Ge 4p": 17, "La 4f": 3, "Ge 4s": 1, "the rest": 7}, "states_at_the_fermi_level_per_eV_per_atom_of_its_element": {"La 5d": 0.23, "La 4f": 0.034, "Mn 3d": 0.18, "Fe 3d": 0.32, "Ge 4s": 0.007, "Ge 4p": 0.085}}, "ground_state": {"method": "r²SCAN", "program": "our DFT code", "energy_above_hull_meV_per_atom": 37, "magnetic_order": "antiferromagnetic"}, "notes_on_the_results": {"notes": ["Within 1.5 eV of the Fermi level the density of states, per eV and atom and averaged over about 0.1 eV, is highest (1.13) at the upper end of that range. Within 1.5 eV of the Fermi level it is lowest (0.20) at the Fermi level.", "The remaining notes are on the crystal's structure and ground state.", "In its magnetic order, a distortion strains the crystal by up to 1.2% and shifts atoms by up to 0.06 Å, which is averaged out in the structure that is given."]}, "run_times": {"this_property": ["Our DFT code, r²SCAN single point with density of states (10 atoms, 405 k-points, 2,601-point k-mesh for the density of states, spin-polarised): 2.4 min on 16 vCPUs (AMD EPYC)."]}}